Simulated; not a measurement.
{"material": "ZrAu3", "structure_type": "space group Pmmn", "space_group": "Pmmn (59)", "method": "Plane-wave PAW DFT, on a perfect, fully ordered crystal. r²SCAN, PBEsol and RPBE each relaxed it at 0 K within its space group, and searched its primitive cell for a lower electronic or magnetic state. Each keeps its own lattice. The main method is r²SCAN, whose lattice and moments any further method takes, with no such search. Spin–orbit coupling is left out unless it's named. The linearised Boltzmann equation was solved with harmonic phonons and their couplings from density-functional perturbation theory. It leaves out thermal expansion, anharmonicity, defects, and scattering by other electrons or by spins. A mean resistivity is that of the mean conductivity. A mean free path is the Fermi surface's ρλ over the resistivity, unless it's weighted by the current.", "lab_check": "This method missed its lab check. At room temperature the main method differed from the measured phonon-limited resistivities of 10 compounds by a factor of 1.6 on average (7 too low). Studies of one compound can differ by 70%. It differed from 16 less certain values, most of which include defects' resistance, by a factor of 1.9 on average (15 too low).", "conventional_cell_by_method": {"r²SCAN": {"a_A": 4.8404, "b_A": 6.1386, "c_A": 4.917}, "PBEsol": {"a_A": 4.7974, "b_A": 6.0591, "c_A": 4.8917}, "RPBE": {"a_A": 4.9065, "b_A": 6.227, "c_A": 4.9928}}, "primitive_cell_in_r²SCAN": {"vectors_A": [[4.8404, 0.0, 0.0], [0.0, 6.1386, 0.0], [0.0, 0.0, 4.917]], "fractional_sites": [["Zr", 0.0, 0.0, 0.1613], ["Zr", 0.5, 0.5, 0.8387], ["Au", 0.0, 0.5, 0.1605], ["Au", 0.5, 0.0, 0.8395], ["Au", 0.0, 0.2535, 0.6651], ["Au", 0.0, 0.7465, 0.6651], ["Au", 0.5, 0.7535, 0.3349], ["Au", 0.5, 0.2465, 0.3349]]}, "by_method": {"r²SCAN": {"resistivity_uohm_cm": {"295 K": {"along a": 32.1, "along b": 20.1, "along c": 42.5, "mean": 28.7}, "373 K": {"along a": 41.0, "along b": 25.5, "along c": 53.9, "mean": 36.5}, "673 K": {"along a": 74.3, "along b": 45.9, "along c": 95.1, "mean": 65.5}}, "at_295_K": {"mean_free_path_nm": {"along a": 5.31, "along b": 4.64, "along c": 4.7}, "current_weighted_mean_free_path_nm": {"along a": 5.68, "along b": 5.28, "along c": 5.16}}, "on_the_0_K_Fermi_surface": {"electron_phonon_coupling": 0.465, "transport_coupling": {"along a": 0.458, "along b": 0.518, "along c": 0.513}, "log_mean_phonon_meV": 9.23, "squared_plasma_energy_eV2": {"along a": 16.6, "along b": 29.2, "along c": 13.3}}}, "PBEsol": {"resistivity_uohm_cm": {"295 K": {"along a": 28.2, "along b": 17.1, "along c": 40.1, "mean": 25.2}, "373 K": {"along a": 36.1, "along b": 21.8, "along c": 51.0, "mean": 32.2}, "673 K": {"along a": 66.1, "along b": 39.4, "along c": 90.5, "mean": 58.2}}, "at_295_K": {"mean_free_path_nm": {"along a": 6.12, "along b": 5.34, "along c": 5.11}, "current_weighted_mean_free_path_nm": {"along a": 6.58, "along b": 6.13, "along c": 5.59}}, "on_the_0_K_Fermi_surface": {"electron_phonon_coupling": 0.398, "transport_coupling": {"along a": 0.395, "along b": 0.441, "along c": 0.446}, "log_mean_phonon_meV": 9.93, "squared_plasma_energy_eV2": {"along a": 16.2, "along b": 29.1, "along c": 12.4}}}, "RPBE": {"resistivity_uohm_cm": {"295 K": {"along a": 35.7, "along b": 21.3, "along c": 46.0, "mean": 31.0}, "373 K": {"along a": 45.5, "along b": 27.1, "along c": 58.2, "mean": 39.5}, "673 K": {"along a": 82.5, "along b": 48.9, "along c": 103.0, "mean": 70.9}}, "at_295_K": {"mean_free_path_nm": {"along a": 4.91, "along b": 4.42, "along c": 4.49}, "current_weighted_mean_free_path_nm": {"along a": 5.23, "along b": 4.97, "along c": 4.9}}, "on_the_0_K_Fermi_surface": {"electron_phonon_coupling": 0.445, "transport_coupling": {"along a": 0.445, "along b": 0.493, "along c": 0.477}, "log_mean_phonon_meV": 9.08, "squared_plasma_energy_eV2": {"along a": 14.6, "along b": 26.4, "along c": 11.7}}}, "r²SCAN with spin–orbit coupling": {"resistivity_uohm_cm": {"295 K": {"along a": 39.7, "along b": 25.5, "along c": 49.9, "mean": 35.5}, "373 K": {"along a": 50.5, "along b": 32.3, "along c": 63.0, "mean": 45.0}, "673 K": {"along a": 91.0, "along b": 57.5, "along c": 110.0, "mean": 80.1}}, "at_295_K": {"mean_free_path_nm": {"along a": 4.79, "along b": 4.05, "along c": 4.18}, "current_weighted_mean_free_path_nm": {"along a": 5.23, "along b": 4.62, "along c": 4.6}}, "on_the_0_K_Fermi_surface": {"electron_phonon_coupling": 0.509, "transport_coupling": {"along a": 0.494, "along b": 0.563, "along c": 0.568}, "log_mean_phonon_meV": 8.69, "squared_plasma_energy_eV2": {"along a": 14.2, "along b": 24.5, "along c": 12.3}}}}, "mean_resistivity_at_295_K": {"range_across_methods_as_percent_of_their_mean": 34.0, "over_copper's_in_the_same_functional": {"r²SCAN": 17.3, "PBEsol": 15.6, "RPBE": 16.6, "r²SCAN with spin–orbit coupling": 21.4}}, "convergence_in_r²SCAN_at_295_K": {"meshes": {"electrons": [12, 9, 12], "phonons": [3, 3, 3], "scattering": [12, 12, 12]}, "compared_with": "only a scattering mesh of half the divisions", "largest_change_of_the_resistivity_along_an_axis_percent": 0.7}, "run_times": ["r²SCAN relaxation of the crystal, with a search for lower electronic states, in the DFT code (8 atoms): 241 s on 32 vCPUs (Intel Xeon).", "PBEsol relaxation of the crystal, with a search for lower electronic states, in the DFT code (8 atoms): 230 s on 32 vCPUs (Intel Xeon).", "RPBE relaxation of the crystal, with a search for lower electronic states, in the DFT code (8 atoms): 71 s on 32 vCPUs (AMD EPYC).", "r²SCAN phonons and phonon-limited resistivity, in the DFT code, 2 runs (8 atoms): 1,549 to 1,628 s each on 32 vCPUs (AMD EPYC).", "PBEsol phonons and phonon-limited resistivity, in the DFT code, 2 runs (8 atoms): 797 to 1,385 s each on 32 vCPUs (AMD EPYC, Intel Xeon).", "RPBE phonons and phonon-limited resistivity, in the DFT code (8 atoms): 90 s on one H100.", "r²SCAN with spin–orbit coupling phonons and phonon-limited resistivity, in the DFT code (8 atoms): 460 s on one H100.", "RPBE phonons and phonon-limited resistivity, in the DFT code (8 atoms): 909 s on 32 vCPUs (AMD EPYC).", "r²SCAN with spin–orbit coupling phonons and phonon-limited resistivity, in the DFT code (8 atoms): 30,214 s on 32 vCPUs (Intel Xeon)."]}